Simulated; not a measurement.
{"formula": "Cr3SeBr7", "space_group": "P3m1", "property": "orbital make-up of the electronic states", "method": {"name": "r²SCAN+U+rVV10 (U = 1 eV on Cr), with Löwdin's projections of the states", "program": "our DFT code", "known_error": "In our tests on eleven compounds of Cr to Ni, VASP's U, which acts on other orbitals than our DFT code's, gave the d states 1 to 9 points more of the valence edge, in one made the lowest empty state another band's, and moved the d states' centre up by up to 0.4 eV and the anion's p down by up to 0.6 in the five where those were compared, while another choice of orbitals often changes a share by 10 to 60% of itself."}, "notes": ["Our DFT code projects the states on free atoms' orbitals, made orthogonal by Löwdin's method, and our own script averages over energy, so counts and shares are approximate.", "A shell's centre is the mean energy of the middle 80% of its filled states, over all its element's atoms, and its marks are the means around their 10% and 90% points. Its count includes its share of the bonds, so a formally empty shell has one too.", "Energies are from the valence-band top, and states are counted down to −17 eV. A shell may have gaps between its marks, so its centre is a mean and needn't be a level. Weight in a distant band can pull a mark far out, and the centre too.", "The U lowers the filled states of the shell that it acts on and raises the empty ones, so these figures depend on its size.", "The shares of the highest filled and the lowest empty state are means over any states that are degenerate with them. Those within 0.3 eV can differ, since a flatter band nearby can outweigh that state.", "The rest of the states lies in shells that aren't named, such as most elements' outer s, or in no orbital, as between the atoms. Most metals' empty p shells aren't projected on, so their neighbours' counts and shares take in part of that weight.", "These states are calculated without spin–orbit coupling, which would split Br 4p and Se 4p.", "The remaining notes are on the crystal's structure and ground state.", "In our tests on five chlorides and bromides, the gap in r²SCAN with a U was up to 1.5 eV too narrow.", "r²SCAN+U+rVV10 can choose the wrong magnetic order, or give one to a crystal that really has none."], "values": {"filled_shells": {"Cr 3d": {"electrons_per_atom": 4.6, "centre_eV": -2.19, "lower_mark_eV": -4.3, "upper_mark_eV": -0.7}, "Se 4p": {"electrons_per_atom": 4.4, "centre_eV": -1.69, "lower_mark_eV": -3.8, "upper_mark_eV": -0.4}, "Br 4p": {"electrons_per_atom": 5.3, "centre_eV": -2.27, "lower_mark_eV": -4.1, "upper_mark_eV": -0.4}}, "shares_within_0.3_eV_of_the_valence_band_top_percent": {"Br 4p": 71, "Cr 3d": 16, "Se 4p": 11, "the rest": 2}, "shares_within_0.3_eV_of_the_conduction_band_bottom_percent": {"Cr 3d": 58, "Br 4p": 26, "Se 4p": 10, "the rest": 5}, "shares_of_the_highest_filled_state_percent": {"Br 4p": 48, "Cr 3d": 26, "Se 4p": 23, "the rest": 3}, "shares_of_the_lowest_empty_state_percent": {"Cr 3d": 62, "Br 4p": 23, "Se 4p": 9, "the rest": 7}, "other_spins_edge_below_the_valence_band_top_eV": 0.15, "other_spins_edge_above_the_conduction_band_bottom_eV": 1.26, "top_and_bottom_have_opposite_spins": false}, "structure": {"cell": {"a": 7.299, "c": 6.068}, "sites": [["Cr", "3d", 0.1636, 0.8364, 0], ["Se", "1a", 0, 0, 0.2269], ["Br", "1b", "1/3", "2/3", 0.7516], ["Br", "3d", 0.4959, 0.5041, 0.2305], ["Br", "3d", 0.8378, 0.1622, 0.7618]], "relaxed_in": "r²SCAN+U+rVV10 (U = 1 eV on Cr)", "starting_structure": "a calculated one, made by putting other elements into a structure from the Materials Project or the Crystallography Open Database and relaxing it with the learned potential PET-OMat"}, "ground_state": {"method": "r²SCAN+U+rVV10", "program": "our DFT code", "energy_above_hull_meV_per_atom": 12, "magnetic_order": "ferromagnetic"}, "run_times": {"this_property": ["Our DFT code, r²SCAN+U+rVV10 single point with density of states (11 atoms, 4×4×4 k-mesh, 9×9×9 k-mesh for the density of states, spin-polarised): 78 s on 16 vCPUs (Intel Xeon)."]}}